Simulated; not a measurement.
{"what": "The passage of one Zr atom through graphene with a divacancy rebuilt as three pentagons and three heptagons.", "series": ["Metals through graphene with a divacancy rebuilt as three pentagons and three heptagons (the metal changes)", "Zr through openings in graphene (the opening changes)"], "method": "Plane-wave PAW DFT in our DFT code, with a smooth cutoff about 390 eV, Gaussian smearing of 0.05 eV, a dipole correction and a search for lower electronic states at each minimum and top. Structures, and every value that names no other method, are from r²SCAN+rVV10 on a shifted 2×2 k-mesh, at its own lattice constant. The values of HSE06+rVV10, rev-vdW-DF2, RPBE are single points at those structures, and not their own minima or saddles. HSE06's rVV10 has our DFT code's own fitted damping. RPBE has no dispersion. Each value under energies includes the change that r²SCAN+rVV10 gave on a shifted 4×4 k-mesh. The periodic cell is neutral, with one guest, and the sheet free-standing, with no substrate, metal film or field. Energies are static, with no zero-point or thermal terms, and with collinear spin and no spin–orbit coupling.", "search": "The learned potential PET-MAD-S 1.6 proposed the structures: it dropped the atom on up to ten spots of each face (or of one, where they're alike) and put it at 16 random places in the sheet, all within 2.3 Å of the defect's middle, and relaxed 11 ways through, of which 1 had its minima relaxed in DFT. The minima and tops given here were then relaxed in r²SCAN+rVV10, with every atom free and the cell fixed, the tops by a climbing elastic band. The atom was also dropped into the widest channel in r²SCAN+rVV10 itself. The path is the lowest over all those hops, which may be joined through copies by symmetry. Hops that looked far lower than the highest weren't climbed. No path was tried on which the atom stays behind in place of one of the sheet's, so a lower route may exist.", "lab_check": "The barriers are unchecked, as we found no measured one for a metal's passage through a known opening. Against related measurements, mostly on supported sheets or bulk crystals, r²SCAN+rVV10 missed two of our marks. Taking a top under the free atom's energy plus 0.3 eV as passable, it gave 4 of 5 reported outcomes (3 of them inferred with DFT's help), but not the only one that was blocked, Au at bilayer silica. For K on graphene it gave a binding 46% (0.46 eV) stronger, and a height just over 7% lower, than those on graphite, against marks of 25% and 7%. It met our marks on 6 bond lengths in graphene's holes (1.2% off on average; 4 are EXAFS fits of N-doped carbon powders) and on adatoms' sites and magnetism (5 of 6 right, but not Co's site).", "known_errors": "The search can miss a lower path or minimum. A second one, with other random starts and twice the effort, moved 5 of 58 random cases' barriers by over 0.1 eV: one down by 0.4 eV (53%), and four up by 8 to 14%. Another learned potential led DFT to a barrier over 0.1 eV lower in 2 of 27 (by 4 to 5%), and to such a deeper minimum in 1 of 28 (by 7% of its binding). Cells about twice as large moved 10 barriers by 0.05 eV on average (1.5% of their mean, but 45% of the smallest), and their binding energies by up to 7%, though the cases that depend most on the k-mesh weren't among them. In 4 cases VASP, on the same structures, differed by up to 0.02 eV in the barrier (at most 8%) and up to 0.13 eV in the binding energy (29% of that one).", "definitions": "A minimum counts if the guest has pulled none of the sheet's atoms from its place and lies within 3.1 Å of the defect's axis, or else only where no other was found. A landing is the lowest such one that an atom dropped from that side relaxed into, which can lie within the sheet, or at which the proposed paths stopped at over 0.5 Å from the middle on that side, if the way from there has the same top. A barrier is the path's top over that landing, so it leaves out the energy to get away again afterwards. The binding energy is the free atom's and the empty sheet's, less that of the deepest minimum that counts, which needn't lie on the path. A height is over the sheet's middle plane, as that lies about the atom. The solid metal is hcp Zr.", "empty_sheet": {"cell": "C70", "unstrained_lattice_constant_A": 2.455, "faces_are_alike": true, "widest_straight_channel_radius_to_the_nuclei_A": 1.59, "buckling_A": 0.01, "cell_moment_muB": {"r²SCAN+rVV10": 0.0, "HSE06+rVV10": 0.0, "rev-vdW-DF2": 0.0, "RPBE": 0.0}, "about_the_moments": "On the finer k-mesh r²SCAN+rVV10 gives the cell 0.72 μB, so these moments, and the splitting of any levels, come partly from the coarser one.", "work_function_of_the_upper_face_eV": 4.74, "about": "This is the lowest form that was found from starts near the plain cut. One whose atoms have hopped to other sites could be lower."}, "free_atom_moment_muB": {"r²SCAN+rVV10": 4.0, "HSE06+rVV10": 4.0, "rev-vdW-DF2": 2.0, "RPBE": 2.0}, "outcome": "A trap lies on the path, out of which the atom has to climb about 5.2 eV in r²SCAN+rVV10, more than the barrier from above. In r²SCAN+rVV10 the cell's moment is 2 μB at the upper landing and 0 at the top, so the barrier assumes that the spin changes freely on the way.", "energies": {"barrier_from_above_eV": {"r²SCAN+rVV10": 4.16, "HSE06+rVV10": 4.5, "rev-vdW-DF2": 3.98, "RPBE": 4.09}, "binding_energy_eV": {"r²SCAN+rVV10": 4.22, "HSE06+rVV10": 4.72, "rev-vdW-DF2": 4.31, "RPBE": 3.59}, "top_over_the_free_atom_eV": {"r²SCAN+rVV10": -0.07, "HSE06+rVV10": -0.22, "rev-vdW-DF2": -0.33, "RPBE": 0.49}, "deepest_minimum_over_the_solid_metal_eV": {"r²SCAN+rVV10": 1.73}, "top_over_the_solid_metal_eV": {"r²SCAN+rVV10": 5.89}, "deepest_minimum_over_an_adatom_on_the_perfect_sheet_eV": {"r²SCAN+rVV10": -2.36, "HSE06+rVV10": -2.72, "rev-vdW-DF2": -2.15, "RPBE": -2.2}, "top_over_an_adatom_on_the_perfect_sheet_eV": {"r²SCAN+rVV10": 1.8, "HSE06+rVV10": 1.79, "rev-vdW-DF2": 1.83, "RPBE": 1.88}}, "agreement": {"barrier_from_above": "The 4 functionals span 0.52 eV (12% of r²SCAN+rVV10's value), and agree on the sign.", "binding_energy": "The 4 functionals span 1.13 eV (27% of r²SCAN+rVV10's value), and agree on the sign.", "top_over_the_free_atom": "The 4 functionals span 0.82 eV, and differ in sign."}, "landing_from_above": {"height_A": 1.64, "nearest_neighbours_A": {"C": [2.32, 2.32, 2.35, 2.36, 2.44, 2.48, 2.48]}, "guest_hirshfeld_moment_muB": 1.25, "guest_bader_charge_e": 1.42, "largest_move_of_a_sheet_atom_A": 0.11, "cell_moment_muB": {"r²SCAN+rVV10": 2.0, "HSE06+rVV10": 2.0, "rev-vdW-DF2": 1.87, "RPBE": 1.98}, "work_function_of_the_upper_face_eV": 3.7}, "top_of_the_path": {"height_A": 0.46, "nearest_neighbours_A": {"C": [1.99, 2.11, 2.23, 2.26, 2.42, 2.69]}, "guest_hirshfeld_moment_muB": 0.02, "guest_bader_charge_e": 1.99, "sheet_bonds_opened": ["C–C from 1.52 to 3.07 Å", "C–C from 1.49 to 3.52 Å"], "largest_move_of_a_sheet_atom_A": 2.01, "cell_moment_muB": {"r²SCAN+rVV10": 0.0, "HSE06+rVV10": 0.0, "rev-vdW-DF2": 0.0, "RPBE": 0.03}, "work_function_of_the_upper_face_eV": 4.29, "energy_of_bending_the_sheet_alone_eV": 9.73}, "lower_minimum_with_an_atom_of_the_sheet_out_of_its_place": {"under_the_deepest_that_counts_eV": 2.68, "height_A": -1.12, "from_the_axis_A": 1.26, "nearest_neighbours_A": {"C": [2.17, 2.17, 2.17, 2.17]}, "sheet_bonds_opened": ["C–C from 1.52 to 2.64 Å", "C–C from 1.52 to 2.48 Å", "C–C from 1.52 to 2.64 Å", "C–C from 1.49 to 2.46 Å"], "sheet_bonds_made": ["C–C from 2.71 to 1.41 Å", "C–C from 2.58 to 1.39 Å"]}, "path": {"about": "From above to below, in r²SCAN+rVV10, without the finer mesh. Energies count from the landing from above, and the images' include the smearing's entropy.", "steps": [{"minimum_eV": 0.0, "height_A": 1.64, "nearest_neighbours_A": {"C": [2.32, 2.32, 2.35, 2.36, 2.44, 2.48, 2.48]}}, {"hop": "climbed", "top_eV": 4.2, "images_height_A": [1.64, 1.53, 1.29, 0.46, -0.99, -1.03, -1.18, -1.47, -1.64], "images_eV": [0.0, 1.43, 2.32, 4.2, 2.79, 2.41, 2.49, 1.77, 0.0], "images_cell_moment_muB": [2.0, 0.0, 0.0, 0.0, 0.0, 0.0, 0.0, 0.0, 2.0], "its_dips_relaxed": [{"minimum_eV": -2.68, "height_A": -1.12, "nearest_neighbours_A": {"C": [2.17, 2.17, 2.17, 2.17]}}]}, {"minimum_eV": 0.0, "height_A": -1.64, "nearest_neighbours_A": {"C": [2.32, 2.32, 2.35, 2.36, 2.44, 2.48, 2.48]}}], "crosses_this_far_from_the_axis_A": 1.1}, "structures": {"about": "Cartesian positions in Å, from r²SCAN+rVV10, of the guest and of 24 of the sheet's atoms about its way.", "cell": [[14.728, 0.0, 0.0], [-7.364, 12.755, 0.0], [0.0, 0.0, 14.0]], "empty": ["C -1.27 3.60 0.00", "C -0.17 2.70 0.00", "C 2.36 -2.65 0.00", "C 3.62 -3.43 0.00", "C 2.42 -1.20 0.00", "C 2.42 1.20 0.00", "C 3.75 0.69 0.00", "C 1.12 3.37 0.00", "C 2.36 2.65 0.00", "C 3.75 -0.70 0.00", "C -3.47 0.72 0.00", "C -2.48 -2.90 0.00", "C -1.27 -3.59 0.00", "C -3.48 -0.72 0.00", "C -2.25 -1.50 0.00", "C -2.25 1.50 0.00", "C -2.48 2.90 0.00", "C 1.16 -4.84 0.00", "C -0.17 -2.70 0.00", "C 1.12 -3.37 0.00", "C 0.00 0.00 0.00", "C 1.49 0.00 0.00", "C -0.74 1.29 0.00", "C -0.74 -1.29 0.00"], "landing_from_above": ["Zr 0.89 -1.53 1.59", "C -1.27 3.60 0.05", "C -0.17 2.70 0.03", "C 2.36 -2.66 -0.05", "C 3.63 -3.43 0.01", "C 2.44 -1.19 -0.10", "C 2.45 1.22 -0.03", "C 3.77 0.71 -0.04", "C 1.11 3.37 0.01", "C 2.37 2.66 -0.01", "C 3.78 -0.68 -0.06", "C -3.48 0.72 0.02", "C -2.50 -2.91 -0.03", "C -1.30 -3.61 -0.04", "C -3.49 -0.72 0.00", "C -2.29 -1.51 -0.02", "C -2.26 1.50 0.03", "C -2.48 2.90 0.05", "C 1.16 -4.86 0.02", "C -0.19 -2.71 -0.09", "C 1.12 -3.38 -0.05", "C -0.01 0.01 -0.07", "C 1.50 0.02 -0.08", "C -0.75 1.30 0.02", "C -0.77 -1.29 -0.07"], "top_of_the_path": ["Zr 0.47 -0.94 0.71", "C -1.27 3.59 0.04", "C -0.19 2.72 0.30", "C 2.45 -2.70 -0.36", "C 3.69 -3.47 -0.31", "C 2.57 -1.23 -0.45", "C 2.56 1.20 -0.36", "C 3.87 0.69 -0.38", "C 1.14 3.33 0.13", "C 2.41 2.63 -0.09", "C 3.88 -0.71 -0.42", "C -3.55 0.73 0.23", "C -2.45 -2.90 0.49", "C -1.23 -3.58 0.20", "C -3.64 -0.71 0.42", "C -2.51 -1.49 0.83", "C -2.35 1.54 0.17", "C -2.50 2.91 -0.03", "C 1.23 -4.92 -0.19", "C -0.05 -2.84 -0.04", "C 1.20 -3.48 -0.23", "C -1.02 0.46 1.67", "C 1.71 0.03 -0.51", "C -0.88 1.38 0.57", "C -1.59 -0.71 1.55"]}, "run_times": ["relaxation with r²SCAN+rVV10 in our DFT code (2 atoms): 4 s on 8 vCPUs (AMD EPYC).", "starting structures, relaxed by the learned potential PET-MAD-S 1.6 (70 atoms): 69 s on 4 vCPUs (AMD EPYC).", "r²SCAN+rVV10 relaxations in our DFT code, with searches for lower electronic states, 9 runs (70 to 71 atoms): 52 to 384 s each on 16 vCPUs (AMD EPYC, AMD EPYC 9755, Intel Xeon).", "a search for resting places and paths, by the learned potential PET-MAD-S 1.6 (71 atoms): 761 s on 8 vCPUs (Intel Xeon).", "r²SCAN+rVV10 climbing elastic band in our DFT code, with a search for lower electronic states at its top (71 atoms): 2,936 s on 16 vCPUs (Intel Xeon).", "single points in our DFT code, with searches for lower electronic states, by r²SCAN+rVV10, rev-vdW-DF2, RPBE, 4 runs (1 to 71 atoms): 99 to 396 s each on 16 vCPUs (AMD EPYC, Intel Xeon).", "HSE06+rVV10 single point in our DFT code, started from r²SCAN+rVV10's, with searches for lower electronic states, 2 runs (71 atoms): 25 to 30 s each on one H100.", "single points in our DFT code, with searches for lower electronic states, by r²SCAN+rVV10 (70 atoms): 242 s on 16 vCPUs (Intel Xeon).", "HSE06+rVV10 single point in our DFT code, started from r²SCAN+rVV10's, with searches for lower electronic states, 2 runs (1 to 70 atoms): 13 to 21 s each on one H200.", "r²SCAN+rVV10 single points of the free atom in our DFT code, from 2 starts of its spin, with searches for lower electronic states (1 atoms): 224 s on 8 vCPUs (Intel Xeon).", "rev-vdW-DF2 single points of the free atom in our DFT code, from 2 starts of its spin, with searches for lower electronic states (1 atoms): 248 s on 8 vCPUs (Intel Xeon).", "RPBE single points of the free atom in our DFT code, from 2 starts of its spin, with searches for lower electronic states (1 atoms): 140 s on 8 vCPUs (Intel Xeon).", "HSE06+rVV10 single points of the free atom in our DFT code, from 2 starts of its spin, with searches for lower electronic states (1 atoms): 227 s on 8 vCPUs (AMD EPYC).", "r²SCAN+rVV10 relaxation of the solid metal in our DFT code (2 atoms): 18 s on 8 vCPUs (Intel Xeon)."]}